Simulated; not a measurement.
{"formula": "CdBe2F6", "space_group": "C2/c", "property": "refractive index and optical absorption", "method": {"name": "r²SCAN by independent particles, moved to HSE06's gap, without excitons, local fields, phonons or spin–orbit coupling", "program": "dft", "known_error": "In our tests on 54 crystals with direct gaps over 1.2 eV, it missed the refractive index measured below the gap by 3% on average, while Abbe numbers were about a quarter too high, and absorption near the edge was often only half the measured."}, "notes": ["The onsets rest on HSE06's gap, which is too narrow in such halides, and leave out excitons, which lower a real edge and so take back part of that error. In our tests on five, that gap lay from 1.5 eV under the measured edge of absorption to 0.3 above it.", "The remaining notes are on the crystal's structure and ground state.", "The gap of a halide in r²SCAN is typically 25 to 35% too narrow, by our tests."], "values": {"refractive_index_at_long_wavelengths": 1.39, "electronic_permittivity": 1.94, "refractive_index_at_589_nm": 1.4, "refractive_index_at_589_nm_by_polarisation": {"nearly perpendicular to the ab plane": 1.39, "along b": 1.39, "at 5° from a": 1.4}, "birefringence_at_long_wavelengths": 0.01, "birefringence_at_589_nm": 0.011, "abbe_number": 100, "onset_of_direct_absorption_at_1_per_μm_eV": 7.71, "onset_above_band_gap_eV": 0.37, "onset_of_direct_absorption_at_10_per_μm_eV": 8.49, "direct_absorption_at_589_nm_per_μm": 0, "efficiency_of_an_ideal_solar_cell_0.5_μm_thick_by_direct_absorption_percent": 0.0}, "structure": {"cell": {"a": 10.003, "b": 9.257, "c": 5.149, "beta": 108.32}, "sites": [["Cd", "4e", 0, 0.1319, 0.25], ["Be", "8f", 0.2059, 0.4234, 0.2201], ["F", "8f", 0.1285, 0.0641, 0.6747], ["F", "8f", 0.1515, 0.4914, 0.4469], ["F", "8f", 0.1609, 0.2659, 0.1834]], "relaxed_in": "r²SCAN", "starting_structure": "a calculated one from the Alexandria database"}, "ground_state": {"method": "r²SCAN", "program": "dft", "energy_above_hull_meV_per_atom": 33, "magnetic_order": "none"}, "notes_on_the_results": {"notes": ["Every transition is moved up by 1.53 eV, which makes the least direct gap 7.57 eV, as in HSE06. The band gap in HSE06 is 7.34 eV, and without phonons nothing is absorbed between the two.", "The transition across r²SCAN's least direct gap, at Γ, is weak: its Kane energy 2|p|²/m is 0.50 eV, as a mean over polarisations. The first transition at that point whose mean Kane energy is 1 eV or more lies 0.94 eV higher.", "Some polarisation reaches 1 per μm at 7.59 eV, and at 8.04 eV all of them do, a spread of 0.45 eV. The first polarisation lies at 13° from c and the last along b, 90° apart.", "Up to 15 eV, the mean ε₂, smoothed by 0.1 eV, has peaks of 0.87 at 9.5 eV and 1.1 at 14.4 eV."]}, "run_times": {"this_property": ["HSE06 single point with band energies (18 atoms, 24 k-points, bands at 4 k-points): 18 s on 16 vCPUs (Intel Xeon).", "r²SCAN single point with independent-particle optics (18 atoms, 75 k-points, 120 bands, k·p interpolation between the k-points): 69 s on 4 vCPUs (Intel Xeon).", "r²SCAN single point with independent-particle optics (18 atoms, 75 k-points, 1 k-point for the optics, 36 empty bands): 29 s on 4 vCPUs (Intel Xeon).", "Together these used 11 vCPU-minutes."]}}